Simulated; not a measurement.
{"formula": "K2Te", "space_group": "Fm-3m", "property": "the gap's shift by zero-point motion and by warming, and its slope", "method": {"name": "the gap with temperature, starting from the crystal as relaxed in r²SCAN+rVV10", "program": "VASP 6.6.1; our DFT code; the learned potential PET-OMAD; the learned potential PET-MAD", "settings": {"functional": "r2SCAN"}, "run_in": "r²SCAN", "in_general": "Second-order perturbation theory (Allen, Heine and Cardona, non-adiabatic) shifts the ground state's band edges by PBEsol's or r²SCAN's harmonic phonons, corrected for long polar waves. Thermal expansion comes from a learned potential, which relaxes the crystal itself, and its effect from the ground state's method. Anharmonicity, spin–orbit coupling and excitons are omitted. PBE's zero-point shifts mostly lie within 25% of measured ones (Miglio and others, 2020), and slopes are usually too gentle. A run that names no functional takes r²SCAN where the tool allows that for the crystal, and otherwise PBEsol. In our tests on 15 crystals, r²SCAN's zero-point shifts were 40% over measured ones at the median. PBEsol's shifts are ABINIT's or Quantum ESPRESSO 7.5's, with our own pseudopotentials. r²SCAN's are VASP's, from displaced supercells. Our scripts join the sums and work out α, the expansion, supercells' force constants and, outside ABINIT, the longest waves."}, "values": {"zero-point_shift_of_the_gap_with_r²SCAN's_phonons_in_meV": null, "shift_of_the_gap_at_300_K_from_the_static_crystal's_with_r²SCAN's_phonons_in_meV": null, "change_of_the_gap_with_temperature_near_300_K_with_r²SCAN's_phonons_in_meV/K": null, "change_of_the_gap_with_temperature_near_300_K_at_a_fixed_lattice_with_r²SCAN's_phonons_in_meV/K": null, "zero-point_shift_of_the_gap_at_a_fixed_lattice_with_r²SCAN's_phonons_in_meV": null, "shift_of_the_gap_at_300_K_at_a_fixed_lattice_with_r²SCAN's_phonons_in_meV": null, "band_gap_at_300_K_with_r²SCAN's_phonons_in_eV": null, "Fröhlich_coupling_α_of_the_more_strongly_coupled_carrier_with_r²SCAN's_phonons": null}, "structure": {"cell": {"a": 8.12}, "sites": [["K", "8c", 0.25, 0.25, 0.25], ["Te", "4a", 0, 0, 0]], "relaxed_in": "r²SCAN+rVV10", "starting_structure": "a measured one from the Crystallography Open Database"}, "notes_on_the_results": {"notes": ["The gap with temperature, by the non-adiabatic theory of Allen, Heine and Cardona in VASP, with r²SCAN's electrons and harmonic phonons in the ground state's own cell: no result. Its electrons didn't reach self-consistency in r²SCAN."]}, "run_times": {"this_calculation": ["Our DFT code, r²SCAN single point (3 atoms, 5×5×5 k-mesh): 3 s on 4 vCPUs (Intel Xeon).", "Our DFT code, r²SCAN DFPT permittivity and Born charges with their ground state (3 atoms, 5×5×5 k-mesh, 5×5×5 k-mesh for the density and further k-points of its own for the field's response): 7 s on 4 vCPUs (AMD EPYC).", "The learned potential PET-OMAD, relaxation, and quasi-harmonic phonons in supercells (3-atom unit cell): 42 s on 4 vCPUs (AMD EPYC).", "Our DFT code, r²SCAN+rVV10 single point, 7 runs (3 atoms, 7×7×7 k-mesh): 4 to 6 s each on 4 vCPUs, summing to 33 s.", "Our DFT code, r²SCAN+rVV10 single point with band energies, 7 runs (3 atoms, 4×4×4 k-mesh, bands at 23 k-points): 4 s each on 4 vCPUs (AMD EPYC), summing to 28 s.", "The learned potential PET-MAD, relaxation, and quasi-harmonic phonons in supercells (3-atom unit cell): 44 s on 4 vCPUs (AMD EPYC)."]}}